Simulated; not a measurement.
{"formula": "Au3Al2", "space_group": "Pnma", "property": "electric field gradients and quadrupole couplings", "method": {"name": "r²SCAN", "program": "dft", "known_error": "These runs use's own PAW data, which differ from the ground state's."}, "notes": ["The gradients are for atoms at rest. Vzz is the tensor's principal value of largest size. A coupling is the size of eQVzz/h, for the isotope's tabulated quadrupole moment Q (Stone, IAEA, INDC(NDS)-0833, 2021). A site's number counts its element's sites in the structure's order.", "Spin–orbit coupling is left out, which can move the gradients at and beside Au. In our tests it moved some heavy elements' by next to nothing, and Bi's in Bi₂Se₃ by over half."], "caution": "Some of these results are doubtful; see the notes after them.", "values": {"sites": {"Au1": {"Vzz_1e21_V_per_m2": -5.25, "asymmetry": 0.77, "Vzz_axis": "along c", "isotope": "197Au", "quadrupole_coupling_size_MHz": 69.5, "highest_NQR_line_MHz": 38.0}, "Au2": {"Vzz_1e21_V_per_m2": 13.2, "asymmetry": 0.31, "Vzz_axis": "along b", "isotope": "197Au", "quadrupole_coupling_size_MHz": 174, "highest_NQR_line_MHz": 88.5}, "Au3": {"Vzz_1e21_V_per_m2": 11.6, "asymmetry": 0.29, "Vzz_axis": "along b", "isotope": "197Au", "quadrupole_coupling_size_MHz": 154, "highest_NQR_line_MHz": 78.0}, "Al1": {"Vzz_1e21_V_per_m2": -2.33, "asymmetry": 0.29, "isotope": "27Al", "quadrupole_coupling_size_MHz": 8.27, "highest_NQR_line_MHz": 2.44}, "Al2": {"Vzz_1e21_V_per_m2": -0.86, "asymmetry": 0.23, "isotope": "27Al", "quadrupole_coupling_size_MHz": 3.06, "highest_NQR_line_MHz": 0.91}}}, "structure": {"cell": {"a": 12.099, "b": 3.662, "c": 7.98}, "sites": [["Au", "4c", 0.0229, 0.25, 0.1265], ["Au", "4c", 0.1566, 0.25, 0.4424], ["Au", "4c", 0.1713, 0.25, 0.8182], ["Al", "4c", 0.2365, 0.25, 0.1296], ["Al", "4c", 0.4883, 0.25, 0.8535]], "relaxed_in": "r²SCAN", "starting_structure": "a guess, made by putting other elements into another crystal's structure, and relaxing or resizing it with learned potentials"}, "ground_state": {"method": "r²SCAN", "program": "dft", "energy_above_hull_meV_per_atom": 7, "magnetic_order": "none"}, "notes_on_the_results": {"notes": ["At Au1, a coarser mesh of k-points changes the gradient by 6%.", "By Löwdin's projections in the DFT code, Au1's d orbitals hold 9.66 electrons, and dxy + dx²−y² − (dxz + dyz)/2 − dz² is +0.03, with z along the axis of Vzz; Au2's d orbitals hold 9.57 electrons, and dxy + dx²−y² − (dxz + dyz)/2 − dz² is −0.02, with z along the axis of Vzz; Au3's d orbitals hold 9.63 electrons, and dxy + dx²−y² − (dxz + dyz)/2 − dz² is −0.04, with z along the axis of Vzz. These counts move charge from anions to cations, so they compare only between sites with like neighbours, and to about 0.03 electron. A positive imbalance makes Vzz more positive, but uneven p orbitals, which aren't counted, often outweigh it.", "The gradient at Au1, Au2 and Au3 is less sure than the known error says. Those of linear gold(I) were 11 to 38% too small, and those of square-planar gold(III) up to 1.9 mm/s off, most of all where the measured one is near zero.", "At Al1 and Al2, a coarser mesh of k-points may change the gradient by up to a quarter, or by 0.04 × 10²¹ V/m² where it is small.", "The remaining notes are on the crystal's structure and ground state.", "Learned potentials relaxed some other structures of this formula and put them higher, and DFT didn't calculate them, so one may still be lower."]}, "run_times": {"this_property": ["r²SCAN single point with electric field gradients (20 atoms, 520 k-points): 4.2 min on 4 vCPUs (Intel Xeon).", "r²SCAN single point with electric field gradients on a coarser k-mesh as a check (20 atoms, 240 k-points): 2.2 min on 4 vCPUs (Intel Xeon).", "r²SCAN single point (20 atoms, 240 k-points): 34 s on 16 vCPUs (Intel Xeon).", "Together these used 35 vCPU-minutes."]}}